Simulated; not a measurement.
{"formula": "TiCrIrGa", "space_group": "F-43m", "property": "magnetic ground state among collinear orders", "method": {"name": "r²SCAN", "program": "dft", "known_error": "On metals of V to Ni other than oxides and halides in our tests, it told rightly whether a magnet has a net moment or is an antiferromagnet in 82 of 96, made strong magnets' net moments 14% too large on average, and gave moments to 13 of 22 that have no magnetic order. Its competing phases and elements may have used any of our builds. Put on one zero, their energies agreed within 0.13 meV per atom in nine of ten, but about one magnetic run in fifty ended in another state."}, "notes": ["The moments are spins alone, and a site's is that within a sphere whose radius is about 0.4 of its atom's shortest bond.", "The values with spin–orbit coupling rest on a further run, with no atom moved and the spins started along c. All the others leave it out.", "r²SCAN puts the magnetic metals Cr, Fe and Co too low in energy beside many of their compounds, so one that has been made can seem unstable, most of all where that element is among its competing phases.", "Plain r²SCAN's moments in the antiferromagnetic metals that we tested were about right where the measured ones are large, but 1 to 2 μB too high where those are about 2 μB or less. Plain r²SCAN also gives moments, small or large, to many metals that have no magnetic order."], "caution": "Some of these results are doubtful; see the notes after them.", "values": {"magnetic_order": "antiferromagnetic", "kind_of_order_is_decided_in_this_method": false, "net_moment_μB_per_formula_unit": 0.0, "site_moments_μB": {"Ti": [0.31, -0.31, 0.22, -0.22], "Cr": [3.13, -3.13, 1.76, -1.76], "Ir": [0.09, -0.09, 0.04, -0.04]}, "with_spin_orbit": {"sizes_of_spin_moments_μB": {"Ti": 0.19, "Cr": {"from": 1.49, "to": 3.11}}}, "without_it_on_the_same_k_points": {"sizes_of_spin_moments_μB": {"Ti": 0.27, "Cr": {"from": 1.77, "to": 3.12}}}, "list_of_orders": [{"order": "parallel spins", "energy_meV_per_magnetic_atom": 0}, {"order": "the ground state's order (spins opposed in 1/4 of the Cr–Cr pairs at 4.30 Å and half at 6.08 Å)", "energy_meV_per_magnetic_atom": 6.5}, {"order": "spins opposed in half of the Cr–Cr pairs at 4.30 Å and all at 6.08 Å", "energy_meV_per_magnetic_atom": 33}, {"order": "spins opposed in 1/3 of the Cr–Cr pairs at 4.30 Å and 1/3 at 6.08 Å", "energy_meV_per_magnetic_atom": 39}]}, "structure": {"cell": {"a": 6.091}, "sites": [["Ti", "4a", 0, 0, 0], ["Cr", "4c", 0.25, 0.25, 0.25], ["Ir", "4d", 0.75, 0.75, 0.75], ["Ga", "4b", 0.5, 0.5, 0.5]], "relaxed_in": "r²SCAN", "starting_structure": "a calculated one from the Open Quantum Materials Database"}, "ground_state": {"method": "r²SCAN", "program": "dft", "energy_above_hull_meV_per_atom": 96}, "notes_on_the_results": {"notes": ["By their coarse meshes of k-points, the list's energies can be several meV off.", "The magnetic order is undecided, since the lowest states are too close to rank with confidence. One of them has a net moment of 2.0 μB per formula unit, and the values are for another. Spins are opposed in 1/4 of the Cr–Cr pairs at 4.31 Å and in half at 6.09 Å. The spins form (111) layers 3.5 Å apart, two up and two down.", "This is the lowest state found from eight collinear starts. The list's distances and energies, per Cr, are from rougher runs with fewer k-points, on the structure to which parallel spins first relaxed. With the two compared states relaxed and with the full k-points, this state lies 1.8 meV per Cr below parallel spins. The list leaves out further states, from +54 up.", "Parallel spins gain 14.4 meV per Cr by a distortion that changes the crystal's symmetry, to which an opposed order led, and the comparison allows for that.", "In its magnetic order, a distortion strains the crystal by up to 0.3% and shifts atoms by up to 0.06 Å, which is averaged out in the structure that is given.", "Spin–orbit coupling takes the ground state's density of states at the Fermi level from 0.61 to 0.31 per eV per atom. So large a change may come from a sharp peak, and is then unreliable."]}}